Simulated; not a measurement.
{"formula": "AgScHfS4", "space_group": "Imma", "property": "phonon spectrum", "method": {"name": "harmonic phonons by finite displacements in r²SCAN", "program": "The DFT code for the forces and phonopy 4.13 for the interpolation, with our own scripts for the force constants and sums", "known_error": "In our tests of r²SCAN on insulators without moments, the highest optical frequency at Γ, without any longitudinal shift, was typically 1.3% from the measured one (91 crystals) and the entropy at 298 K 1.2% (62), with nine in ten within about 6 and 4%, but one soft polar mode was 30% too low."}, "notes": ["The force constants are from frozen waves at 5 distinct wavevectors, on a superlattice that is at least 15 Å across.", "The LO–TO splitting is from Born charges and ε∞ found by perturbation theory with r²SCAN.", "The sums over the modes are given whether or not the crystal survives to each temperature, and leave out anharmonicity and thermal expansion.", "An instability between the calculated wavevectors could be missed, as could a weak one to a uniform strain.", "The Debye temperature is that of a Debye spectrum with the same mean frequency, and can lie far from the usual one, which rests on the sound waves.", "The dispersion's lines are in the reciprocal axes of the conventional cell, and run from Γ up to the wave that doubles the primitive cell. A point with * is interpolated, which is least sure for the lowest branches, and can make a real mode imaginary. At ζ = 0 the longitudinal modes have their shift for that direction.", "Wavevectors q are in the reciprocal axes of the conventional cell.", "The values leave out spin–orbit coupling.", "The remaining notes are on the crystal's structure and ground state.", "r²SCAN puts Cu's and Ag's filled d levels too high, so such a compound's gap is typically 0.6 to 1.1 eV too narrow, and can close."], "structure": {"cell": {"a": 7.532, "b": 7.59, "c": 10.718}, "sites": [["Ag", "4e", 0, 0.25, 0.6216], ["Sc", "4a", 0, 0, 0], ["Hf", "4c", 0.25, 0.25, 0.25], ["S", "8h", 0, 0.021, 0.2432], ["S", "8i", 0.2313, 0.25, 0.0139]], "relaxed_in": "r²SCAN", "starting_structure": "a calculated one from the Alexandria database"}, "values": {"has_imaginary_modes": false, "highest_frequency_cm-1": 371, "optical_frequencies_at_gamma_cm-1": [56, 59, 68, 75, 76, 78, 81, 81, 83, 106, 116, 145, 154, 184, 197, 202, 210, 210, 214, 222, 227, 228, 234, 235, 245, 253, 261, 261, 270, 281, 284, 310, 315, 320, 328, 338, 339, 360, 367], "frequencies_at_zone_boundary_cm-1": {"q = (0, 1/2, 1/2)": [33, 34, 55, 65, 68, 70, 70, 75, 80, 82, 89, 125, 134, 144, 146, 148, 181, 181, 185, 212, 216, 219, 224, 225, 226, 244, 245, 248, 255, 256, 288, 290, 304, 306, 308, 317, 320, 334, 334, 340, 357, 361], "q = (1/2, 0, 1/2)": [37, 40, 53, 56, 66, 71, 79, 81, 86, 89, 98, 106, 118, 124, 150, 163, 174, 201, 210, 214, 214, 220, 230, 235, 238, 240, 242, 245, 255, 257, 272, 275, 285, 303, 313, 314, 322, 328, 335, 350, 352, 371], "q = (0, 0, 1)": [42, 48, 53, 61, 62, 73, 73, 79, 92, 98, 107, 109, 126, 143, 151, 160, 164, 182, 195, 212, 218, 219, 230, 242, 244, 246, 248, 249, 251, 253, 271, 277, 303, 308, 311, 324, 327, 329, 337, 339, 351, 352], "q = (1/2, 1/2, 0)": [47, 47, 52, 52, 73, 73, 83, 83, 87, 87, 103, 103, 139, 139, 148, 148, 180, 180, 209, 209, 223, 223, 232, 232, 237, 237, 249, 249, 251, 251, 288, 288, 308, 308, 314, 314, 322, 322, 340, 340, 348, 348]}, "dispersion_cm-1": {"(ζ, 0, 0)": {"ζ = 0": [0, 0, 0, 56, 60, 71, 75, 76, 78, 81, 81, 83, 106, 116, 154, 179, 184, 202, 209, 209, 210, 214, 222, 227, 228, 234, 245, 253, 261, 261, 270, 279, 281, 284, 310, 315, 320, 328, 339, 360, 365, 367], "ζ = 1/2*": [35, 51, 52, 57, 71, 71, 78, 88, 90, 94, 96, 97, 102, 128, 154, 172, 173, 197, 204, 215, 222, 224, 230, 230, 230, 236, 243, 248, 254, 258, 273, 279, 298, 306, 308, 312, 315, 326, 342, 350, 351, 366], "ζ = 1": [42, 48, 53, 61, 62, 73, 73, 79, 92, 98, 107, 109, 126, 143, 151, 160, 164, 182, 195, 212, 218, 219, 230, 242, 244, 246, 248, 249, 251, 253, 271, 277, 303, 308, 311, 324, 327, 329, 337, 339, 351, 352]}, "(0, ζ, 0)": {"ζ = 0": [0, 0, 0, 56, 59, 68, 75, 76, 78, 81, 82, 83, 106, 116, 145, 154, 184, 197, 202, 209, 214, 222, 226, 227, 228, 235, 245, 253, 261, 261, 270, 281, 284, 293, 310, 320, 328, 338, 339, 343, 360, 367], "ζ = 1/2*": [32, 51, 58, 60, 68, 70, 73, 74, 74, 83, 93, 116, 139, 139, 147, 147, 182, 184, 189, 212, 213, 214, 216, 236, 238, 241, 246, 247, 255, 255, 289, 290, 297, 305, 316, 319, 323, 324, 335, 345, 349, 361], "ζ = 1": [42, 48, 53, 61, 62, 73, 73, 79, 92, 98, 107, 109, 126, 143, 151, 160, 164, 182, 195, 212, 218, 219, 230, 242, 244, 246, 248, 249, 251, 253, 271, 277, 303, 308, 311, 324, 327, 329, 337, 339, 351, 352]}, "(0, 0, ζ)": {"ζ = 0": [0, 0, 0, 56, 59, 68, 75, 76, 78, 81, 81, 83, 106, 116, 145, 174, 184, 197, 202, 209, 210, 222, 227, 228, 234, 234, 235, 245, 260, 261, 270, 281, 284, 301, 310, 315, 320, 338, 339, 352, 361, 367], "ζ = 1/2*": [33, 36, 58, 59, 62, 63, 71, 74, 82, 88, 93, 94, 120, 120, 151, 167, 177, 193, 202, 206, 221, 226, 228, 233, 234, 237, 244, 245, 254, 258, 271, 278, 290, 303, 310, 317, 327, 334, 338, 345, 356, 363], "ζ = 1": [42, 48, 53, 61, 62, 73, 73, 79, 92, 98, 107, 109, 126, 143, 151, 160, 164, 182, 195, 212, 218, 219, 230, 242, 244, 246, 248, 249, 251, 253, 271, 277, 303, 308, 311, 324, 327, 329, 337, 339, 351, 352]}}, "density_of_states": {"bin_width_cm-1": 20, "percent_of_modes": [0, 2, 7, 9, 8, 3, 3, 5, 3, 3, 8, 9, 11, 2, 5, 8, 6, 6, 1]}, "mean_frequency_cm-1": 200, "mean_frequency_by_element_cm-1": {"Ag": 85, "Sc": 204, "Hf": 105, "S": 252}, "debye_temperature_of_the_mean_frequency_K": 384, "widest_gap_cm-1": 9, "branch_groups": [{"branches": 30, "range_cm-1": [0, 261], "kinetic_energy_percent": {"S": 46, "Ag": 20, "Hf": 19, "Sc": 16}}, {"branches": 12, "range_cm-1": [270, 371], "kinetic_energy_percent": {"S": 86, "Sc": 10}}], "zero_point_energy_meV_per_atom": 37.3, "vibrational_free_energy_meV_per_atom": {"50 K": 37, "100 K": 33, "200 K": 15, "298 K": -12, "600 K": -139, "1000 K": -365}, "vibrational_entropy_J_per_K_mol_atoms": {"50 K": 3.9, "100 K": 10.6, "200 K": 22.5, "298 K": 31.2, "600 K": 47.8, "1000 K": 60.4}, "isochoric_heat_capacity_J_per_K_mol_atoms": {"50 K": 6.4, "100 K": 13.5, "200 K": 20.5, "298 K": 22.7, "600 K": 24.4, "1000 K": 24.7}, "isochoric_specific_heat_at_298_K_J_per_g_K": 0.346, "mean_on_site_force_constant_N_per_m": {"Ag": 58, "Sc": 128, "Hf": 165, "S": 131}, "rms_displacement_along_one_axis_at_298_K_Å": {"Ag": 0.122, "Sc": 0.1, "Hf": 0.096, "S": 0.094}, "rms_displacement_along_one_axis_at_0_K_Å": {"Ag": 0.047, "Sc": 0.049, "Hf": 0.035, "S": 0.05}, "rms_displacement_by_axis_at_298_K_Å": {"Ag": {"a": 0.118, "b": 0.128, "c": 0.12}, "Sc": {"a": 0.104, "b": 0.097, "c": 0.099}, "Hf": {"a": 0.088, "b": 0.106, "c": 0.093}, "S": {"a": 0.093, "b": 0.097, "c": 0.093}}}, "ground_state": {"method": "r²SCAN", "program": "dft", "energy_above_hull_meV_per_atom": 0, "magnetic_order": "none"}, "notes_on_the_results": {"notes": ["The optical frequencies at Γ are without the shift of the longitudinal modes, which takes none above the highest.", "The zone's boundary is listed only where a wave doubles the cell. The softest mode there has 50% of its kinetic energy on Hf, 24% on Ag and 21% on S."]}, "run_times": {"this_property": ["r²SCAN single point (14 atoms, 6×6×6 k-mesh): 35 s on 4 vCPUs (AMD EPYC).", "r²SCAN single point, 64 runs: from 23 s (14 atoms, 6×6×6 k-mesh) to 93 s (28 atoms, 108 k-points) on 16 vCPUs, summing to 57 min.", "r²SCAN DFPT permittivity and Born charges with their ground state (14 atoms, 72 k-points, 6×6×6 k-mesh for the density and further k-points of its own for the field's response): 1.7 min on 16 vCPUs (AMD EPYC).", "phonopy, phonon spectrum and thermal properties from given force constants (14 atoms): 5 s on 4 vCPUs (AMD EPYC).", "phonopy, phonon density of states from given force constants (14 atoms): 3 s on 4 vCPUs (AMD EPYC).", "phonopy, phonon dispersion from given force constants (14 atoms): 2 s on 4 vCPUs (AMD EPYC).", "Together these used 16 vCPU-hours."]}}